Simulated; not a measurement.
{"formula": "TiSe2", "space_group": "P-3m1", "property": "lattice thermal conductivity", "of": {"temperature_K": 300}, "method": {"name": "harmonic phonons by finite displacements in r²SCAN+rVV10", "program": "Our DFT code for the forces and phonopy 4.13 for the interpolation, with our own scripts for the force constants and sums", "known_error": "In our tests of r²SCAN, 11 of 136 crystals with a measured structure had an imaginary mode, and in 7 crystals whose lowest mode was at 20i to 73i cm⁻¹, VASP's lay within 9 cm⁻¹ of it."}, "notes": ["The electrons are smeared by 0.15 eV, which weakens any anomaly that comes from the Fermi surface.", "In a metal an imaginary mode can depend on the functional: in our test on a compound without moments, one of about 70i cm⁻¹ in r²SCAN was a real 75 in PBEsol.", "The k-points can move a metal's low modes far: in our tests a denser mesh raised one by half in one metal, and made a large imaginary one real in another."], "caution": "Some of these results are doubtful; see the notes after them.", "values": {"conductivity_W_per_m_K": null}, "structure": {"cell": {"a": 3.543, "c": 6.083}, "sites": [["Ti", "1a", 0, 0, 0], ["Se", "2d", "1/3", "2/3", 0.2501]], "relaxed_in": "r²SCAN+rVV10", "starting_structure": "a measured one from the Crystallography Open Database"}, "ground_state": {"method": "r²SCAN+rVV10", "program": "our DFT code", "energy_above_hull_meV_per_atom": 0, "magnetic_order": "none"}, "notes_on_the_results": {"notes": ["No conductivity was calculated, since the Boltzmann equation needs every phonon to be real.", "There are imaginary modes at 2 of the 4 wavevectors that were calculated. The lowest calculated mode is 46i cm⁻¹ at L. It has 76% of its kinetic energy on Ti and 24% on Se, and moves the atoms mostly perpendicular to c. Ti moves furthest. So the crystal, as calculated, would distort at 0 K, unless zero-point motion prevents it. Heat can make such a structure stable, which harmonic phonons can't show.", "The remaining notes are on the crystal's structure and ground state.", "Only estimates put some other structures of this formula higher, so one may still be lower. They rest on stored DFT results in our DFT code's r²SCAN, shifted by a fit to the scale of our DFT code's r²SCAN+rVV10. Only the shift depends on structures that a learned potential relaxed."]}, "run_times": {"this_property": ["Our DFT code, r²SCAN+rVV10 single point (3 atoms, 2,560 k-points): 16 s on 4 vCPUs (AMD EPYC).", "Our DFT code, r²SCAN+rVV10 single point, 15 runs: from 19 s (3 atoms, 2,560 k-points) to 74 s (6 atoms, 1,280 k-points) on 16 vCPUs, summing to 12 min.", "phonopy, phonon spectrum and thermal properties from given force constants (3 atoms): 2 s on 4 vCPUs (AMD EPYC).", "phonopy, phonon density of states from given force constants (3 atoms): 2 s on 4 vCPUs (AMD EPYC).", "Together these used 3.3 vCPU-hours."]}}